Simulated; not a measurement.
{"formula": "Sn7GeO16", "space_group": "Immm", "property": "point defect", "of": {"defect": "interstitial Sn"}, "method": {"name": "DD-RSH-CAM supercell at one k-point, with the atoms held where r²SCAN left them after a search in PBEsol, and corrected for its size", "program": "VASP 6.6.1, with our DFT code for the band gap and the permittivities, and pydefect 0.10.1 for the correction", "known_error": "This sort of defect wasn't checked systematically, but donors' levels deeper than 0.1 eV were 0.4 eV from measured ones on average, and anion vacancies' 0.2 eV."}, "notes": ["Charges from +4 to 0 were calculated, in a supercell of 120 atoms whose images lie 12.3 Å apart. There, at one mean-value k-point, away from Γ, VASP relaxed 17 defect structures with PBEsol, and then, with r²SCAN, the best at each charge that the defect held. A relaxation stops, often at its first step in the second functional, once it is predicted to gain under 4 meV more in the first or 8 meV in the second, and that gain is counted. One that runs out of steps may have up to 50 meV left. The size correction (after Kumagai and Oba) uses a static permittivity of 9.9 to 13.1 by axis.", "Only its likeliest places were calculated, so a lower one may have been missed. Only the nearest neighbours are listed, so longer bonds may be left out.", "In our tests on nine oxides of Zn, Cd or main-group metals, DD-RSH-CAM's gap was always wider than the measured one, by 0.7 eV on average. So this gap may be too wide, and levels may lie nearer one edge or both than is given.", "The remaining notes are on the crystal's structure and ground state.", "The gap of an oxide of Zn, Cd, In or tetravalent Sn in r²SCAN is often half the real one."], "caution": "Some of these results are doubtful; see the notes after them.", "structure": {"cell": {"a": 6.671, "b": 6.682, "c": 12.634}, "sites": [["Sn", "2a", 0, 0, 0], ["Sn", "4i", 0, 0, 0.2544], ["Sn", "4j", 0.5, 0, 0.1233], ["Sn", "4j", 0.5, 0, 0.3765], ["Ge", "2c", 0.5, 0.5, 0], ["O", "4e", 0.3035, 0, 0], ["O", "4f", 0.2051, 0.5, 0], ["O", "8l", 0, 0.1872, 0.3849], ["O", "8l", 0, 0.1944, 0.1268], ["O", "8m", 0.3064, 0, 0.2491]], "relaxed_in": "r²SCAN", "starting_structure": "an ordered model of a disordered alloy, made by putting other elements into a structure from the Materials Project or the Crystallography Open Database and relaxing it with the learned potential PET-OMat"}, "values": {"host_band_gap_eV": 4.15, "stable_charges": null, "transition_levels": [{"charges": "+4/+3", "above_valence_band_eV": null, "below_conduction_band_eV": null}, {"charges": "+3/+2", "above_valence_band_eV": null, "below_conduction_band_eV": null}, {"charges": "+2/+1", "above_valence_band_eV": null, "below_conduction_band_eV": null}, {"charges": "+1/0", "above_valence_band_eV": null, "below_conduction_band_eV": null}]}, "ground_state": {"method": "r²SCAN", "program": "our DFT code", "energy_above_hull_meV_per_atom": 20, "magnetic_order": "none"}, "notes_on_the_results": {"notes": ["VASP then ran DD-RSH-CAM on two of the defect's structures and on the perfect cell, with the atoms held. Those are the states that were stable in r²SCAN or might become so, and the hybrid hasn't tested any other charge. The valence-band top is the perfect cell's highest level, moved by r²SCAN's step from its k-point to the true top, and the gap of 4.1 eV is DD-RSH-CAM's by our DFT code. These values leave out spin–orbit coupling, which hardly changes the ground state's gap. DD-RSH-CAM's share of exact exchange falls from 100% at short range to 24% at long range, which is the inverse of the crystal's electronic permittivity, and is half way between at 0.3 Å.", "As the Fermi level rises through the gap, the defect's charge seems to go from +4 to +3, then +2, then +1, then 0. (+4/+3) isn't settled: at a charge of +3, no state was found that holds its electron, but with a calculated band mass of 0.23 free-electron masses that would be bound too tightly for a hydrogen-like model. (+3/+2) isn't settled: at a charge of +3, no state was found that holds its electron, but with a calculated band mass of 0.23 free-electron masses that would be bound too tightly for a hydrogen-like model. (+2/+1) isn't settled: at a charge of +2, a further electron may well be held like the one before it, but this method can't show by how much. (+1/0) isn't settled: at a charge of +1, a further electron may well be held like the one before it, but this method can't show by how much. It isn't known whether the defect can turn negative.", "Counting from the valence-band top, the study from r²SCAN's energies, in HSE06's gap of 2.8 eV, has (+4/+3) not settled; (+3/+2) not settled; (+2/+1) not settled; (+1/0) not settled. Not all of that study's levels are settled.", "At a charge of +4, it has 5 O at 1.93 to 2.33 Å, and one Sn atom has moved 1.9 Å away from it.", "In DD-RSH-CAM some of the charge is in a band at a charge of +3, so that state is left out.", "At a charge of +4, DD-RSH-CAM leaves a force of 0.8 eV/Å, net of any in the perfect cell, on an atom, so that state might gain up to some tenths of an eV by relaxing.", "These further numbers aren't settled. A state at a charge of +3 isn't counted, since some of the charge is in a band. If it is counted, then by DD-RSH-CAM's own states, at +4 and +3, (+4/+3) lies 0.44 eV below the conduction-band bottom. The energy of so spread an electron depends on the cell. At its one k-point, the perfect crystal's lowest empty level lies 0.74 eV above the conduction-band bottom, and the electron gains up to 0.38 eV by exchange with itself."]}, "run_times": {"this_property": ["Our DFT code, r²SCAN DFPT permittivity and Born charges with their ground state (24 atoms, 72 k-points, further k-points of its own for the field's response): 55 s on 16 vCPUs (AMD EPYC).", "Our DFT code, RPA@r²SCAN dielectric matrix at one q-point with its ground state (24 atoms, 4 k-points, 1,175 empty bands, 150 eV screening cutoff): 49 s on 16 vCPUs (AMD EPYC).", "Our DFT code, DD-RSH-CAM single point (24 atoms, 32 k-points): 72 s on 16 vCPUs (AMD EPYC).", "Our DFT code, r²SCAN single point (24 atoms, 32 k-points): 11 s on 4 vCPUs (AMD EPYC).", "Our DFT code, HSE06 single point (24 atoms, 32 k-points): 51 s on 16 vCPUs (AMD EPYC).", "Our DFT code, r²SCAN single point with band energies (24 atoms, 75 k-points, bands at 4 k-points): 14 s on 4 vCPUs (AMD EPYC).", "Our DFT code, r²SCAN DFPT Γ-point phonons, permittivity and Born charges with their ground state (24 atoms, 72 k-points, further k-points of its own for the field's response): 2.2 min on 16 vCPUs (AMD EPYC).", "pydefect, finite-size charge corrections, 16 runs: 2 to 4 s each on 4 vCPUs (AMD EPYC), summing to 49 s.", "Its runs, timed or not, include those on the perfect crystal, and the semilocal search for the defect's structures."]}}